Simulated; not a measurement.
{"subject": "a clean grain boundary", "material": "Os (hcp)", "boundary": "(30-31)[1-210] symmetric tilt boundary", "method": "Plane-wave PAW DFT in our DFT code, at 0 K, without vibrations or spin–orbit coupling. The cell is a periodic bicrystal of 60 atoms, with two equivalent boundaries about 12 Å apart. r²SCAN relaxed its atoms (to 0.01 eV/Å, from a shaken start in place of the program's test for saddles) and its third vector, with the other two held at r²SCAN's bulk lattice. The boundary's energy is the bicrystal's excess over the perfect crystal, on the same k-points in the plane. The work of separation is the energy to part one boundary into two faces in the same repeat, so it has no plastic work and no larger reconstruction. The faces are as the cut leaves them, and may keep part of the boundary. r²SCAN relaxed the faces on a coarser mesh, and their energy is on the bicrystal's. The values in PBEsol and RPBE are single points on r²SCAN's structures, scaled evenly to each method's own bulk volume. The bicrystal's mesh has 96 k-points, a Gaussian smearing of 0.15 eV is extrapolated to none, and the smooth cutoff's middle is 540 eV in r²SCAN, 450 eV in PBEsol and 450 eV in RPBE. The search for lower electronic states was on for these energies.", "search": "Potentials only proposed the structures. 3,695 trials, many with annealing, varied the grains' slide and the boundary's number of atoms, in repeats of up to 2 coincidence cells. Most ran on the learned potential NEP89, and the learned potential PET-MAD ranked the best. The first two searches, which were independent, did not end on the same energy. r²SCAN relaxed 4 candidates, and this is the lowest that ended soundly, or the simplest within 0.003 J/m² plus 0.7% of it. The cut is the weakest that the potential found among 48 flat and wavy ones.", "lab_check": "This sort missed its lab check, of clean boundaries in metals. The median of three of our higher-energy boundaries stood for a polycrystal. The energies were measured hot, and ours are at 0 K. Works of separation are unchecked.", "our_tests": "These are of samples from all our crystals. Of 62 boundaries searched again, about three times as long and from other seeds, 4 fell by 3 to 5% in energy and no other by over 1%. In 30, grains 1.7 times as thick changed the energy by 1.3% on average (at most 6.5%), and the excess volume by 0.03 Å (10% of its mean). Relaxing 13 again, with no symmetry and the program's own tolerances and test for saddles, left 12 within 0.5%, while one grain of the other transformed. On six, VASP's r²SCAN was within 3% of our DFT code's in the work of separation, and in the energy within 4%, or 0.003 J/m² for a twin of 0.02.", "geometry": {"relation": "The upper grain is the lower one turned by 180° about the boundary's normal.", "disorientation_deg": 21, "lower_grain's_directions": {"x": "[1-210]", "y": "[10-1-6]"}, "r²SCAN_lattice_constants_A": [2.738, 2.738, 4.318], "in_series": ["symmetric tilt about [1-210], at 159° (the tilt angle, which is 0° on (0001))", "twins by 180° about the boundary's normal"]}, "boundary_energy_J_m2": {"r²SCAN": 2.16, "PBEsol": 2.241, "RPBE": 1.988}, "work_of_separation_J_m2": {"r²SCAN": 5.54, "PBEsol": 5.82, "RPBE": 4.72}, "agreement": "The methods agree on the sign of the boundary's energy, and span 12% of r²SCAN's value. The methods agree on the sign of the work of separation, and span 20% of r²SCAN's value.", "r²SCAN_plain_faces": {"about": "r²SCAN relaxed the perfect crystal's slab, 14 Å thick or more and in its smallest repeat, at the flat cut on this plane that the potential found weakest. Where the grains' planes differ, it's the mean of their two slabs. The work to those faces is the work of that cleaving less the boundary's energy.", "work_of_cleaving_the_perfect_crystal_J_m2": 7.68, "work_of_separation_to_those_faces_J_m2": 5.51}, "r²SCAN_form": {"about": "A bond joins atoms within 3.28 Å. An atom is disturbed if its nearest shells, of twelve or more atoms, lie, as a root mean square, over a tenth of the shortest bond from their places in either grain. A hole's radius is the distance from its middle to the nearest nucleus. Counts are for one boundary.", "excess_volume_A3_per_A2": 0.2, "repeat_in_coincidence_cells": 1, "repeat's_area_A2": 36.1, "the_boundary's_plane_is": "no mirror or glide plane", "disturbed_atoms_per_nm2": 30.5, "net_bonds_missing_per_nm2": 13.9, "bonds_cut_in_separation_per_nm2": 38.8, "shortest_distances_A": {"bicrystal": {"Os–Os": 2.4}, "bulk": {"Os–Os": 2.68}}, "roomiest_hole's_radius_A": {"bicrystal": 2.16, "bulk": 1.91}}, "r²SCAN_sites": {"about": "The 12 most disturbed of the boundary's unlike sites, and then the bulk's.", "columns": ["element", "height_over_the_boundary_A", "in_each_repeat", "bonds", "shortest_bond_A", "mean_bond_A", "voronoi_volume_A3", "bader_charge_e"], "rows": [["Os", -0.12, 1, 11, 2.54, 2.67, 14.4, 0.01], ["Os", -0.57, 1, 12, 2.63, 2.74, 14.5, -0.03], ["Os", -0.44, 1, 12, 2.54, 2.75, 14.8, 0.03], ["Os", -1.73, 1, 10, 2.4, 2.64, 14.1, -0.04], ["Os", 0.64, 1, 10, 2.4, 2.69, 14.9, 0.05], ["Os", 0.98, 1, 11, 2.61, 2.68, 14.2, -0.04], ["Os", -1.05, 1, 11, 2.6, 2.73, 15.2, 0.0], ["Os", -1.83, 1, 11, 2.62, 2.73, 15.0, 0.03], ["Os", 1.73, 1, 11, 2.54, 2.62, 13.1, -0.03], ["Os", 2.51, 1, 11, 2.62, 2.72, 15.2, 0.0], ["Os", 1.82, 1, 12, 2.7, 2.82, 16.1, -0.01], ["Os", 1.87, 1, 12, 2.6, 2.71, 14.0, 0.0], ["Os", "bulk", null, 12, 2.68, 2.71, 14.0, 0.0]]}, "r²SCAN_other_forms": [{"repeat_in_coincidence_cells": 1, "boundary_energy_J_m2": 2.217, "excess_volume_A3_per_A2": 0.27}, {"repeat_in_coincidence_cells": 1, "boundary_energy_J_m2": 2.358, "excess_volume_A3_per_A2": 0.3}], "r²SCAN_structure": {"about": "The relaxed bicrystal, in Cartesian Å. One boundary lies at z = 11.86, and the other at about 0.", "cell": [[2.738, 0.0, 0.0], [-1.369, 13.168, 0.0], [0.0, 0.0, 23.715]], "atoms": ["Os 1.37 4.76 0.64", "Os 0.00 6.96 0.98", "Os 1.37 0.70 1.73", "Os 0.00 9.54 1.82", "Os 0.00 2.93 1.87", "Os 1.37 11.76 2.51", "Os 0.00 5.29 3.04", "Os 1.37 7.61 3.17", "Os 0.00 1.08 3.91", "Os 1.37 3.34 4.22", "Os 1.37 9.93 4.38", "Os 0.00 12.18 4.83", "Os 1.37 5.73 5.30", "Os 0.00 7.98 5.59", "Os 1.37 1.50 6.16", "Os 0.00 3.77 6.54", "Os 0.00 10.38 6.73", "Os 1.37 12.64 7.19", "Os 0.00 6.14 7.70", "Os 1.37 8.40 7.92", "Os 0.00 1.93 8.48", "Os 1.37 4.18 8.88", "Os 1.37 10.82 9.09", "Os 0.00 13.06 9.51", "Os 1.37 6.54 10.03", "Os 0.00 8.83 10.13", "Os 1.37 2.37 10.81", "Os 0.00 4.56 11.29", "Os 0.00 11.16 11.42", "Os 0.00 0.36 11.73", "Os 0.00 8.40 12.49", "Os 1.37 6.21 12.83", "Os 0.00 12.47 13.59", "Os 1.37 3.63 13.68", "Os 1.37 10.24 13.73", "Os 0.00 1.41 14.37", "Os 1.37 7.88 14.90", "Os 0.00 5.55 15.03", "Os 1.37 12.09 15.77", "Os 0.00 9.82 16.07", "Os 0.00 3.24 16.24", "Os 1.37 0.99 16.69", "Os 0.00 7.43 17.16", "Os 1.37 5.19 17.45", "Os 0.00 11.67 18.02", "Os 1.37 9.40 18.39", "Os 1.37 2.79 18.58", "Os 0.00 0.53 19.04", "Os 1.37 7.03 19.56", "Os 0.00 4.77 19.78", "Os 1.37 11.24 20.34", "Os 0.00 8.99 20.74", "Os 0.00 2.34 20.95", "Os 1.37 0.11 21.37", "Os 0.00 6.63 21.89", "Os 1.37 4.33 21.99", "Os 0.00 10.80 22.67", "Os 1.37 8.61 23.15", "Os 1.37 2.01 23.27", "Os 1.37 12.81 23.59"]}, "run_times": ["search for the boundary's low forms, on the learned potential NEP89 (in LAMMPS) and the learned potential PET-MAD, 4 runs: 302 to 880 s each on 16 vCPUs (AMD EPYC, Intel Xeon).", "r²SCAN relaxation of the bulk, in our DFT code (2 atoms): 34 s on 16 vCPUs (AMD EPYC).", "r²SCAN relaxation of one form of the boundary, with single points of it and of the perfect crystal, in our DFT code, 4 runs (60 to 128 atoms): 424 to 2,118 s each on 16 vCPUs (Intel Xeon).", "r²SCAN single points of the bicrystal and the perfect crystal, in our DFT code, 3 runs (60 to 64 atoms): 2,274 to 3,770 s each on 16 vCPUs (Intel Xeon).", "search for the weakest cut, on the learned potential PET-MAD (60 atoms): 60 s on 16 vCPUs (AMD EPYC).", "r²SCAN relaxation and single point of the cleaved cell, in our DFT code, 2 runs (38 to 60 atoms): 802 to 3,633 s each on 16 vCPUs (AMD EPYC, Intel Xeon).", "PBEsol relaxation of the bulk, in our DFT code (2 atoms): 21 s on 16 vCPUs (AMD EPYC).", "PBEsol single points of the bicrystal and the perfect crystal, in our DFT code (30 atoms): 508 s on 16 vCPUs (Intel Xeon).", "PBEsol single point of the cleaved cell, in our DFT code (60 atoms): 729 s on 16 vCPUs (Intel Xeon).", "RPBE relaxation of the bulk, in our DFT code (2 atoms): 18 s on 16 vCPUs (AMD EPYC).", "RPBE single points of the bicrystal and the perfect crystal, in our DFT code (30 atoms): 672 s on 16 vCPUs (Intel Xeon).", "RPBE single point of the cleaved cell, in our DFT code (60 atoms): 861 s on 16 vCPUs (Intel Xeon).", "search for the perfect crystal's weakest flat cut, on the learned potential PET-MAD (38 atoms): 26 s on 8 vCPUs (AMD EPYC)."]}